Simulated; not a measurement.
{"formula": "ErFe6Ga6", "space_group": "Immm", "property": "magnetic moments under pressure", "method": {"name": "r²SCAN, from cells of slightly less and more volume with the shape and atoms relaxed, at 0 K", "program": "our DFT code", "known_error": "In our tests of r²SCAN on three strongly magnetic metals, the net moment's fall with pressure was within 12% of the measured one in two of them, but three times too small in YFe₂, and in 29 crystals whose d ln m/d ln V was 1 or more, another meta-GGA found no magnetic order in half, and typically differed by a factor of two in the rest; none of those tests used our PAW files with 4f in the core."}, "notes": ["The remaining notes are on the crystal's structure and ground state.", "Er is calculated as trivalent, with its 4f electrons held in the core, so their moment and levels are left out. Its PAW file is pslibrary's, regenerated with an added f projector that was set by agreement with VASP.", "r²SCAN can give a metal moments that are too large, or that the real one lacks, and can choose the wrong order."], "structure": {"cell": {"a": 5.001, "b": 8.524, "c": 8.6}, "sites": [["Er", "2a", 0, 0, 0], ["Fe", "4h", 0, 0.258, 0.5], ["Fe", "8k", 0.25, 0.25, 0.25], ["Ga", "4g", 0, 0.333, 0], ["Ga", "4i", 0, 0, 0.345], ["Ga", "4j", 0.5, 0, 0.1862]], "relaxed_in": "r²SCAN", "starting_structure": "a calculated one from the Materials Project"}, "values": {"log_moment_slope_with_log_volume": 1.13, "hydrostatic_bulk_modulus_GPa": 125}, "ground_state": {"method": "r²SCAN", "program": "our DFT code", "energy_above_hull_meV_per_atom": 0, "magnetic_order_without_4f_moments": "ferromagnetic"}, "notes_on_the_results": {"notes": ["With 2% less and more volume (steps of 0.02 in ln V), and the shape and atoms relaxed, in the same magnetic order, the pressure changes by +2.67 and −2.34 GPa, which is a bulk modulus of 125 GPa. Each 1% of volume changes a by 0.33%, b by 0.34% and c by 0.33%.", "The integral of the spin density's size, which is 1.28 μB per atom, changes by −2.15% when squeezed and by +2.36% when stretched, so d ln m/d ln V is 1.13. The net moment changes by −0.161 and +0.203 μB per formula unit."]}, "run_times": {"this_property": ["Our DFT code, r²SCAN relaxation in a fixed cell, 6 runs (13 atoms, 500 k-points, spin-polarised): from 20 s (1 step) to 72 s (4 steps) on 16 vCPUs (AMD EPYC), summing to 4.0 min."]}}